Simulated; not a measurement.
{"formula": "Ba2ScPd4Sn3", "space_group": "P-4m2", "property": "optical response and colour of a metal", "method": {"name": "r²SCAN", "program": "dft", "known_error": "In our tests on 21 metals, its reflectance near 633 nm missed the measured one by 4 percentage points in the median, but by 19 to 28 in copper, TiN and AuAl₂, and in an earlier test by 38 in VN."}, "notes": ["The spectrum is that of independent particles, without local fields or spin–orbit coupling. The free electrons' damping isn't calculated, but taken as 0.1 eV. The transitions between bands are smeared by 0.1 eV, and their lifetimes, which would smooth peaks and dips, are left out.", "A reflectance is a flat surface's at normal incidence, and the colour is that of its mirror reflection in daylight. They and ε are means over polarisations. The film is free-standing and has that mean ε, and the sunlight is AM1.5G. The sphere is far smaller than the wavelength, and a value for a range is a mean over photon energy. The dip is the lowest clear local minimum from 390 to 750 nm, and its place is only rough.", "The lowest plasmon is taken as the first energy at which ε₁ rises through zero with an ε₂ under 2, or under 5 if that zero is sharp. The strongest peak of energy loss can lie far higher. Over 8 eV ε₁ often grazes zero, so the plasmon can be many eV wide, and another zero could have counted. Its energy hasn't been tested against measurement."], "values": {"unscreened_plasma_energy_of_free_electrons_eV": 3.17, "least_unscreened_plasma_energy_over_polarisations_eV": 1.73, "polarisation_of_plasmon_and_onset": "across c", "lowest_plasmon_eV": 11.56, "interband_onset_eV": null, "reflectance_percent": {"450 nm": 41, "550 nm": 52, "633 nm": 49, "650 nm": 51}, "permittivity_at_633_nm": {"ε1": -2.4, "ε2": 11}, "dip_in_reflectance": {"wavelength_nm": 420, "reflectance_percent": 34}, "interband_ε2": {"0.5 eV": 59, "0.75 eV": 41, "1 eV": 29, "1.25 eV": 25, "1.5 eV": 19, "2 eV": 11, "3 eV": 7.1, "5 eV": 6.1}, "plasmonic_quality_−ε1/ε2_at_633_nm": 0.22, "colour_CIELAB": {"L*": 76, "a*": -8, "b*": 9, "C*": 12}, "sunlight_absorbed_by_an_opaque_piece_percent": 43, "daylight_through_a_10_nm_film_percent": 36, "width_of_hyperbolic_range_eV": 0.0, "absorption_of_a_small_sphere_in_water_um2_per_um3": {"400 to 700 nm": 26, "700 to 1350 nm": 7.6}, "mean_interband_ε2_from_800_to_2500_nm": 32}, "structure": {"cell": {"a": 4.661, "c": 11.213}, "sites": [["Ba", "2g", 0, 0.5, 0.2592], ["Sc", "1a", 0, 0, 0], ["Pd", "1c", 0.5, 0.5, 0.5], ["Pd", "1d", 0, 0, 0.5], ["Pd", "2g", 0, 0.5, 0.8661], ["Sn", "1b", 0.5, 0.5, 0], ["Sn", "2g", 0, 0.5, 0.6197]], "relaxed_in": "r²SCAN", "starting_structure": "a calculated one from the Alexandria database"}, "ground_state": {"method": "r²SCAN", "program": "dft", "energy_above_hull_meV_per_atom": 84, "magnetic_order": "none"}, "notes_on_the_results": {"notes": ["The free electrons' plasma energy is 3.17 eV (3.7 across c and 1.7 along c). The plasmon is given for light polarised across c, where the crystal conducts best. That polarisation's ε₁ first rises through zero at 1.90 eV, but with an ε₂ of 11 that is too damped to count as a plasmon. The lowest zero that is sharp, or has little loss, is the plasmon at 11.56 eV.", "For light polarised across c, the ε₂ of the transitions between bands is already over 1 at 0.3 eV, the lowest energy that is looked at, so no onset is given. A clear window, in which it stays under 1 just above the plasmon, is looked for only where the plasmon lies under 5 eV.", "At 633 nm, by axis, ε is 0.79 + 10i across c and −8.7 + 11i along c. Depending on the polarisation, it reflects 41% across c and 64% along c, a contrast of 23 points.", "Between 0.5 and 5 eV, a small sphere of it in water absorbs with its most prominent peak at 2.82 eV, where its cross-section for each volume is 39 μm² per μm³ and ε is −1.4 + 5.3i for the polarisation that absorbs most. By 5 eV that cross-section has risen further, to 73. The sphere's plasmon needs ε₁ near −3.5 and a small ε₂.", "From 0.3 eV, the lowest energy that is looked at, to 1.10 eV, ε₁ is negative for one polarisation and positive for another, and that is the widest of several such stretches. But to count as hyperbolic it has to be larger in size than ε₂ in both, and no such range is 0.05 eV wide. Within that stretch it comes nearest at 0.60 eV, where ε is −45 + 48i across c and 23 + 59i along c."]}, "run_times": {"this_property": ["r²SCAN single point with independent-particle optics (10 atoms, 256 k-points, 128-point k-mesh for the optics, 179 bands, k·p interpolation between the k-points): 1.9 min on 4 vCPUs (AMD EPYC)."]}}